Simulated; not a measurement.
{"formula": "ScHf3Pt12", "space_group": "P4/mmm", "property": "Bader charges", "method": {"name": "r²SCAN, with Bader's analysis of the density", "program": "our DFT code", "known_error": "In our tests on over 100 crystals, our DFT code's and VASP's mean charges of an element differed by 0.01 e in the median, and by about 0.3 e at most, in perchlorates, where our DFT code's match a calculation with all the electrons."}, "notes": ["Sites are numbered by element in the order of the structure's list, and are given only where an element's atoms differ by 0.05 e or more.", "A Bader charge is not an oxidation state: in a salt it's usually smaller, and in an alloy it also counts how the atoms share the space.", "Our own script averages the atoms' charges, and gives any maximum of the density on a bond between two like atoms of a non-metal or metalloid to those atoms.", "Electrons between the atoms, as in an electride, count as an atom's unless the density has a maximum there.", "The values leave out spin–orbit coupling."], "structure": {"cell": {"a": 4.001, "c": 15.989}, "sites": [["Sc", "1a", 0, 0, 0], ["Hf", "1b", 0, 0, 0.5], ["Hf", "2g", 0, 0, 0.2472], ["Pt", "1c", 0.5, 0.5, 0], ["Pt", "1d", 0.5, 0.5, 0.5], ["Pt", "2h", 0.5, 0.5, 0.2505], ["Pt", "4i", 0, 0.5, 0.1254], ["Pt", "4i", 0, 0.5, 0.3751]], "relaxed_in": "r²SCAN", "starting_structure": "a calculated one from the Alexandria database"}, "values": {"mean_charges_e": {"Sc": 1.73, "Hf": 2.0, "Pt": -0.64}, "charges_of_unlike_sites_e": {"Pt1": -0.61, "Pt2": -0.66, "Pt3": -0.66, "Pt4": -0.64, "Pt5": -0.65}, "mean_basin_volumes_Å3": {"Sc": 9.2, "Hf": 11.3, "Pt": 17.7}}, "ground_state": {"method": "r²SCAN", "program": "our DFT code", "energy_above_hull_meV_per_atom": 0, "magnetic_order": "none"}, "run_times": {"this_property": ["Our DFT code, r²SCAN single point with Bader charges (16 atoms, 864 k-points): 55 s on 16 vCPUs (Intel Xeon)."]}}